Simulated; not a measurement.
{"formula": "CsFe2Se3", "space_group": "Cmcm", "property": "effective masses", "method": {"name": "r²SCAN+rVV10 without spin–orbit coupling or phonons, as the bare bands' conductivity masses, averaged over each edge's carriers at 300 K", "program": "The DFT code and BoltzTraP2 26.3.1", "known_error": "We have no test on magnets or on bands as narrow as its electrons', whose masses depend strongly on the functional, and whose real carriers often hop as small polarons."}, "notes": ["A carrier's mass is the harmonic mean over directions.", "The distance to the next band is the least at one k-point, among the states within 0.1 eV of the edge.", "The masses are averaged over magnetic domains.", "Spin–orbit coupling splits a degenerate valence top, and can make the holes' density-of-states mass lighter.", "The moments are held in their order, which a real crystal may have lost at 300 K. Another order, even of nearly the same energy, can halve or double a heavy mass.", "The remaining notes are on the crystal's structure and ground state.", "Without a U, the gap in r²SCAN+rVV10 of a compound with moments on an open d shell can be several times too narrow.", "r²SCAN+rVV10 can choose the wrong magnetic order, or give one to a crystal that really has none."], "structure": {"cell": {"a": 9.711, "b": 11.84, "c": 5.733}, "sites": [["Cs", "4c", 0, 0.1626, 0.25], ["Fe", "8e", 0.3615, 0, 0], ["Se", "4c", 0, 0.6225, 0.25], ["Se", "8g", 0.2295, 0.8874, 0.25]], "relaxed_in": "r²SCAN+rVV10", "starting_structure": "a calculated one from the Materials Project"}, "values": {"electron_mass_mₑ": 5.0, "electron_masses_by_direction_mₑ": {"along c": 3.8, "along b": 5.6, "along a": 6.4}, "electron_density_of_states_mass_mₑ": 7.2, "effective_density_of_conduction_states_at_300_K_per_cm3": 4.8e+20, "distance_to_the_next_conduction_band_of_its_spin_eV": 0.0, "hole_mass_mₑ": 2.5, "hole_masses_by_direction_mₑ": {"along c": 1.3, "along a": 4.1, "along b": 4.6}, "hole_density_of_states_mass_mₑ": 3.4, "effective_density_of_valence_states_at_300_K_per_cm3": 1.5e+20, "distance_to_the_next_valence_band_of_its_spin_eV": 0.0}, "ground_state": {"method": "r²SCAN+rVV10", "program": "dft", "energy_above_hull_meV_per_atom": 0, "magnetic_order": "antiferromagnetic"}, "notes_on_the_results": {"notes": ["Two bands of one spin meet at the valence top.", "The magnetic cell is twice as large as the crystal's primitive cell. That folds the bands, so the next band can be the same one, brought from another wavevector."]}, "run_times": {"this_property": ["r²SCAN+rVV10 single point with band energies, 9 runs (24 atoms, 64 k-points, spin-polarised): from 30 s (bands at 1 k-point) to 2.7 min (bands at 256 k-points) on 16 vCPUs (AMD EPYC), summing to 16 min.", "BoltzTraP2, band interpolation and Boltzmann transport (24 atoms, 40 bands, 569 irreducible k-points): 44 s on 4 vCPUs (AMD EPYC).", "Together these used 4.3 vCPU-hours."]}}